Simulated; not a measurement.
{"formula": "LaF3", "space_group": "P-3c1", "property": "band gap under pressure", "method": {"name": "r²SCAN, from cells of slightly less and more volume with the shape and atoms relaxed, at 0 K", "program": "dft", "known_error": "In our tests of r²SCAN on nine mostly stiff crystals without moments, the gap's dE/d ln V was on average 1.0 eV from the measured one and its dE/dP 7 meV per GPa, though a soft crystal's error per GPa can be many times that."}, "notes": ["The remaining notes are on the crystal's structure and ground state.", "The gap of a halide in r²SCAN is typically 25 to 35% too narrow, by our tests."], "values": {"gap_slope_with_pressure_meV_per_GPa": 42.5, "gap_slope_with_log_volume_eV": -4.79, "least_direct_gap_slope_with_log_volume_eV": -4.79, "hydrostatic_bulk_modulus_GPa": 113}, "measured": ["Measured: bulk modulus 104.9 GPa (tysonite).", "Measured: bulk modulus 100 GPa."], "structure": {"cell": {"a": 7.184, "c": 7.349}, "sites": [["La", "6f", 0.3419, 0, 0.25], ["F", "2a", 0, 0, 0.25], ["F", "4d", "1/3", "2/3", 0.1828], ["F", "12g", 0.0561, 0.3677, 0.9188]], "relaxed_in": "r²SCAN", "starting_structure": "a measured one from the Crystallography Open Database"}, "ground_state": {"method": "r²SCAN", "program": "dft", "energy_above_hull_meV_per_atom": 0, "band_gap_eV": 7.06, "magnetic_order": "none"}, "notes_on_the_results": {"notes": ["With 2% less and more volume (steps of 0.02 in ln V), and the shape and atoms relaxed, the pressure changes by +2.35 and −2.16 GPa, which is a bulk modulus of 113 GPa. Each 1% of volume changes a by 0.34% and c by 0.31%.", "The r²SCAN gap changes by +95 meV when squeezed and by −97 meV when stretched, so dE/d ln V is −4.79 eV and dE/dP is 42.5 meV per GPa.", "The gap stays direct, so the least direct gap has nearly the same slope."]}, "run_times": {"this_property": ["r²SCAN relaxation in a fixed cell, 5 runs (24 atoms, 135 k-points): from 10 s (1 step) to 33 s (5 steps) on 16 vCPUs (AMD EPYC), summing to 1.9 min.", "r²SCAN single point with band energies, 3 runs (24 atoms, bands at 20 k-points): from 15 s (36 k-points) to 17 s (48 k-points) on 4 vCPUs (AMD EPYC), summing to 48 s.", "Together these used 33 vCPU-minutes."]}}